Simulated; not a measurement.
{"material": "amorphous SiO₂/largely crystalline HfO₂ with an oxide layer of 50% Ca and 50% Zr", "family": "dipole layers between amorphous silica and largely crystalline hafnia", "design": {"dopant": "Zr", "codopant": "Ca", "share": 50}, "added_cations_1e14_per_cm2": {"Ca": 3.63, "Zr": 3.63}, "method": "Learned potentials made this structure. NEP89 quenched the two films, and PET-MAD relaxed them, and then, with every mass set to 25 u, melted the middle of the stack at 5000 K, held it at 3200 K for 4.5 ps, cooled it to 1400 K in 9 ps and then to 100 K, and relaxed it. r²SCAN at 500 eV (PAW, Γ point, dipole correction) then relaxed it for up to 12 steps, towards 0.12 eV/Å. Atoms tagged 0 stayed where the potentials put them, and those tagged 2 moved as one body. The undoped stacks' and crystalline oxides' values were calculated beforehand in the DFT code, with the same PAW files. A threshold shift is the vacuum step of a blank, which is the same stack with a layer of HfO₂, less this stack's.", "check_against_measurements": "This method missed its check: for six elements, differences between mean shifts were 0.32 V off, where 0.25 was allowed and predicting no change gives 0.44. That supports a large change's direction, and not its size. The other quantities are unchecked. No measured shift was compared for Ca. No measured shift was compared for Zr.", "limits": "There is no silicon channel, gate metal or fixed charge, and the layer was put at the interface by hand. The potentials have no explicit long-range electrostatics. PET-MAD's energies favour large dipoles more than r²SCAN's do, so it probably exaggerates differences between layers. The slab's free faces can set its gap. The melt's height is fixed by an assumed volume for each oxide, which the added thickness mostly repeats.", "note": "This is one small glass. Its step scatters from glass to glass by 0.6 to 1.2 V, depending on the layer, so only the mean of many is a prediction. A state's shares are as the DFT code divides it among the atoms, and another division would give other shares.", "zero_of_the_shifts": "The blank only adds HfO₂ to HfO₂, which should shift nothing, yet its vacuum step lies 0.26 ± 0.05 V from that of the stack with no layer, for an unknown cause. So the zero of these shifts is unsure by about that much, and those from the blank were mostly more negative than the measured ones.", "threshold_shift_of_all_cells_V": {"mean": -0.482, "standard_error": 0.075, "cells": 127, "mean_from_the_stack_with_no_layer": -0.213}, "r2SCAN": {"vacuum_step_hafnia_less_silica_eV": -2.294, "slab_gap_eV": 3.151, "highest_filled_state_shares": {"O": 0.93, "Si": 0.05, "Hf": 0.0, "Zr": 0.0, "Ca": 0.03}, "lowest_empty_state_shares": {"O": 0.49, "Si": 0.02, "Hf": 0.18, "Zr": 0.25, "Ca": 0.06}, "threshold_shift_V": 0.677, "largest_force_left_eV_per_angstrom": 0.089, "dopants": {"Ca": {"effective_coordination_number": 3.79, "oxygen_bond_angstrom": 2.289, "share_of_its_oxygens_on_Si": 0.75, "share_of_its_oxygens_on_Hf": 0.31}, "Zr": {"effective_coordination_number": 4.27, "oxygen_bond_angstrom": 2.02, "share_of_its_oxygens_on_Si": 0.38, "share_of_its_oxygens_on_Hf": 0.5}}, "Si_O_Si_bridges": 41, "oxygens_on_one_Si": 14, "O_O_bonds": 0}, "structure_from_the_learned_potentials": {"cell_angstrom": [10.5, 10.5, 29.0], "elements": "O O O O Si O Si O O O O O Si O O Si Si Si O Si Si O O O Si O Si O O Si O O O Si O O O O O Si Si O O Si O O O O O Si Si O O O O O O Si Si O Si O O O Si Si O O Si O O Si O O Hf Hf O O O O O O O O O Hf Hf O Hf O Hf Hf Hf Hf O O Hf O Hf O O O O O O O O Hf Hf O Hf Hf Hf O O O Hf O O O O O O Hf O Hf O O O O O O Hf Hf O O O Hf O O O O Hf Hf O O O Zr Ca O O O Ca O Zr O O O O Ca O Ca Zr Zr", "tags": "10110000110111101011100100001110110111110001000101110100000011100101001011211212112221121211122221221211121222221122222121121111121221211112221211111111111111111111", "positions_angstrom": [[1.116, 9.246, 9.884], [8.443, 6.073, 7.798], [4.992, 5.872, 10.238], [3.894, 9.474, 10.213], [9.724, 2.888, 8.279], [2.887, 0.908, 7.984], [4.263, 3.494, 6.952], [10.034, 6.24, 5.788], [10.021, 8.479, 12.335], [9.04, 0.512, 11.539], [4.219, 4.968, 6.285], [9.366, 6.309, 10.36], [3.641, 1.777, 9.171], [2.431, 4.851, 10.02], [1.117, 4.589, 15.788], [7.697, 0.242, 5.809], [9.255, 2.086, 11.155], [8.454, 5.959, 6.165], [9.446, 5.056, 13.156], [0.695, 3.432, 16.741], [3.452, 6.003, 9.707], [3.634, 6.554, 8.147], [2.22, 6.694, 5.982], [8.212, 3.027, 11.93], [1.938, 1.7, 6.898], [7.77, 4.581, 5.575], [6.352, 8.117, 6.069], [4.83, 7.526, 5.924], [7.297, 4.639, 9.582], [5.297, 10.286, 10.346], [6.995, 5.42, 11.996], [3.028, 2.708, 6.196], [8.938, 8.918, 9.057], [8.707, 5.431, 9.246], [8.655, 2.882, 7.092], [9.191, 2.006, 9.544], [1.31, 7.969, 14.342], [0.251, 2.52, 11.661], [5.398, 3.462, 11.271], [8.016, 4.448, 12.81], [7.491, 9.409, 8.452], [9.236, 10.458, 5.366], [0.541, 7.594, 7.883], [9.211, 9.873, 12.638], [6.641, 9.567, 5.337], [3.904, 3.24, 8.544], [10.012, 4.357, 8.914], [6.637, 9.616, 9.808], [6.643, 8.289, 7.652], [2.5, 8.797, 10.618], [6.109, 4.788, 10.745], [7.78, 9.545, 13.271], [7.672, 0.173, 7.443], [5.578, 0.06, 11.936], [0.144, 10.117, 7.65], [0.609, 8.67, 5.482], [5.844, 3.1, 6.781], [0.024, 8.908, 8.731], [0.727, 7.261, 6.283], [7.322, 1.73, 5.257], [6.144, 9.801, 13.288], [8.878, 5.405, 16.305], [2.792, 1.659, 10.555], [1.306, 0.767, 5.725], [0.179, 10.134, 6.02], [0.88, 8.898, 13.179], [0.671, 2.4, 7.698], [5.328, 8.483, 13.67], [3.73, 6.478, 6.549], [7.495, 7.1, 5.523], [0.157, 10.429, 13.494], [7.357, 3.101, 6.163], [7.828, 7.276, 18.144], [4.665, 3.72, 18.307], [7.444, 7.199, 23.315], [1.052, 3.562, 19.652], [10.31, 8.959, 20.108], [8.591, 1.949, 23.743], [7.598, 5.457, 19.976], [8.918, 3.7, 21.93], [7.594, 2.053, 19.305], [2.294, 8.934, 19.802], [3.341, 5.445, 23.74], [0.944, 3.696, 21.737], [0.904, 8.948, 23.695], [1.134, 0.19, 19.593], [8.919, 1.658, 17.7], [8.593, 8.947, 23.743], [6.324, 3.783, 19.575], [6.192, 3.701, 21.73], [3.819, 8.994, 18.384], [3.745, 1.93, 18.46], [1.271, 7.114, 19.526], [7.444, 3.699, 23.316], [3.347, 8.952, 23.739], [6.151, 8.95, 23.684], [4.783, 8.951, 22.21], [7.17, 4.392, 17.816], [10.035, 8.949, 22.221], [3.346, 1.949, 23.739], [10.095, 3.711, 18.03], [3.663, 3.699, 21.922], [2.097, 9.442, 12.145], [2.679, 7.307, 17.918], [2.292, 5.259, 19.349], [3.667, 7.2, 21.93], [5.111, 0.314, 18.315], [4.783, 1.951, 22.209], [7.446, 0.198, 23.316], [0.902, 1.95, 23.698], [10.034, 1.95, 22.222], [2.196, 3.698, 23.32], [6.561, 0.282, 19.693], [0.048, 2.03, 16.237], [8.916, 7.202, 21.925], [6.146, 5.45, 23.687], [2.196, 7.199, 23.32], [6.193, 7.198, 21.728], [0.945, 7.202, 21.736], [4.741, 5.596, 16.13], [3.666, 0.202, 21.923], [1.986, 3.009, 17.706], [7.618, 9.015, 20.004], [2.201, 0.198, 23.321], [5.051, 8.937, 20.054], [6.463, 7.228, 19.665], [2.788, 1.7, 13.582], [10.312, 1.893, 20.012], [5.136, 1.98, 20.118], [0.899, 5.453, 23.688], [5.032, 5.586, 19.972], [8.589, 5.452, 23.739], [4.78, 5.448, 22.212], [3.958, 5.652, 18.12], [6.15, 1.952, 23.683], [2.356, 1.922, 19.953], [10.338, 5.396, 20.04], [8.938, 5.554, 18.38], [7.663, 10.365, 17.809], [8.919, 0.199, 21.93], [0.945, 0.198, 21.74], [6.194, 0.198, 21.73], [9.028, 8.88, 18.549], [10.03, 5.452, 22.215], [4.681, 9.28, 16.366], [7.477, 1.985, 16.394], [2.536, 0.179, 17.955], [5.132, 7.531, 15.485], [0.523, 5.045, 11.033], [4.288, 1.756, 16.376], [10.203, 0.036, 18.056], [10.325, 7.227, 18.136], [5.157, 2.436, 13.086], [7.076, 3.97, 14.114], [7.002, 4.983, 15.865], [2.706, 7.234, 10.622], [5.088, 1.119, 9.488], [5.946, 0.517, 14.342], [6.922, 6.945, 15.39], [10.416, 6.135, 14.855], [5.184, 7.32, 18.04], [2.175, 0.987, 15.742], [5.927, 0.671, 16.353], [1.727, 1.226, 12.114]]}, "structure_after_r2SCAN": {"cell_angstrom": [10.5, 10.5, 29.0], "elements": "O O O O Si O Si O O O O O Si O O Si Si Si O Si Si O O O Si O Si O O Si O O O Si O O O O O Si Si O O Si O O O O O Si Si O O O O O O Si Si O Si O O O Si Si O O Si O O Si O O Hf Hf O O O O O O O O O Hf Hf O Hf O Hf Hf Hf Hf O O Hf O Hf O O O O O O O O Hf Hf O Hf Hf Hf O O O Hf O O O O O O Hf O Hf O O O O O O Hf Hf O O O Hf O O O O Hf Hf O O O Zr Ca O O O Ca O Zr O O O O Ca O Ca Zr Zr", "tags": "10110000110111101011100100001110110111110001000101110100000011100101001011211212112221121211122221221211121222221122222121121111121221211112221211111111111111111111", "positions_angstrom": [[1.136, 9.247, 9.873], [8.443, 6.073, 7.798], [5.066, 5.937, 10.247], [3.933, 9.521, 10.199], [9.724, 2.888, 8.279], [2.887, 0.908, 7.984], [4.263, 3.494, 6.952], [10.034, 6.24, 5.788], [10.118, 8.502, 12.308], [9.077, 0.516, 11.496], [4.219, 4.968, 6.285], [9.415, 6.348, 10.332], [3.653, 1.777, 9.159], [2.526, 4.878, 10.087], [1.562, 4.824, 15.722], [7.697, 0.242, 5.809], [9.293, 2.098, 11.153], [8.454, 5.959, 6.165], [9.623, 5.071, 13.046], [1.16, 3.735, 16.756], [3.516, 6.042, 9.724], [3.634, 6.554, 8.147], [2.22, 6.694, 5.982], [8.264, 3.03, 11.969], [1.938, 1.7, 6.898], [7.77, 4.581, 5.575], [6.352, 8.117, 6.069], [4.83, 7.526, 5.924], [7.348, 4.65, 9.602], [5.332, 10.331, 10.354], [7.085, 5.436, 12.006], [3.028, 2.708, 6.196], [8.939, 8.917, 9.058], [8.739, 5.454, 9.241], [8.655, 2.882, 7.092], [9.187, 2.027, 9.548], [1.425, 8.074, 14.321], [0.294, 2.531, 11.647], [5.449, 3.525, 11.274], [8.153, 4.495, 12.795], [7.491, 9.409, 8.452], [9.236, 10.458, 5.366], [0.541, 7.594, 7.883], [9.281, 9.886, 12.589], [6.641, 9.567, 5.337], [3.904, 3.24, 8.544], [10.012, 4.357, 8.914], [6.656, 9.638, 9.816], [6.643, 8.289, 7.652], [2.538, 8.844, 10.593], [6.174, 4.84, 10.754], [7.864, 9.556, 13.238], [7.672, 0.173, 7.443], [5.62, 0.116, 11.95], [0.144, 10.117, 7.65], [0.609, 8.67, 5.482], [5.844, 3.1, 6.781], [0.024, 8.908, 8.731], [0.727, 7.261, 6.283], [7.322, 1.73, 5.257], [6.257, 9.921, 13.302], [9.3, 5.682, 16.292], [2.814, 1.666, 10.553], [1.306, 0.767, 5.725], [0.179, 10.134, 6.02], [0.96, 8.975, 13.155], [0.671, 2.4, 7.698], [5.424, 8.653, 13.797], [3.73, 6.478, 6.549], [7.495, 7.1, 5.523], [0.194, 10.479, 13.452], [7.357, 3.101, 6.163], [8.33, 7.625, 18.15], [5.18, 4.04, 18.379], [8.0, 7.546, 23.353], [1.546, 3.913, 19.682], [10.843, 9.289, 20.139], [9.147, 2.297, 23.78], [8.128, 5.805, 19.987], [9.474, 4.048, 21.968], [8.121, 2.375, 19.324], [2.817, 9.285, 19.854], [3.897, 5.793, 23.778], [1.5, 4.044, 21.775], [1.46, 9.296, 23.733], [1.647, 0.544, 19.634], [9.358, 1.965, 17.668], [9.149, 9.295, 23.781], [6.857, 4.101, 19.62], [6.748, 4.049, 21.768], [4.325, 9.334, 18.438], [4.253, 2.268, 18.487], [1.772, 7.464, 19.565], [8.0, 4.047, 23.354], [3.903, 9.3, 23.777], [6.707, 9.298, 23.722], [5.339, 9.299, 22.247], [7.673, 4.69, 17.865], [10.591, 9.297, 22.258], [3.902, 2.297, 23.777], [10.598, 4.066, 18.046], [4.219, 4.047, 21.96], [2.159, 9.519, 12.115], [3.193, 7.638, 17.99], [2.804, 5.592, 19.421], [4.223, 7.547, 21.968], [5.616, 0.667, 18.334], [5.339, 2.299, 22.247], [8.002, 0.545, 23.354], [1.458, 2.298, 23.735], [10.59, 2.298, 22.26], [2.752, 4.045, 23.358], [7.073, 0.609, 19.714], [0.486, 2.332, 16.275], [9.472, 7.55, 21.962], [6.702, 5.798, 23.725], [2.752, 7.547, 23.358], [6.749, 7.545, 21.766], [1.501, 7.55, 21.774], [5.173, 5.822, 16.254], [4.222, 0.549, 21.961], [2.46, 3.333, 17.72], [8.156, 9.354, 20.034], [2.757, 0.546, 23.359], [5.597, 9.294, 20.079], [6.995, 7.566, 19.69], [2.923, 1.771, 13.581], [10.849, 2.252, 20.081], [5.675, 2.301, 20.156], [1.455, 5.801, 23.726], [5.569, 5.921, 20.03], [9.145, 5.799, 23.777], [5.336, 5.796, 22.249], [4.459, 5.96, 18.229], [6.706, 2.3, 23.721], [2.885, 2.278, 19.978], [10.853, 5.74, 20.067], [9.434, 5.898, 18.363], [8.16, 10.678, 17.814], [9.475, 0.547, 21.968], [1.501, 0.546, 21.778], [6.75, 0.546, 21.768], [9.552, 9.218, 18.579], [10.586, 5.8, 22.253], [5.132, 9.59, 16.438], [7.899, 2.273, 16.382], [3.035, 0.513, 18.009], [5.515, 7.753, 15.632], [0.57, 5.059, 10.977], [4.737, 2.071, 16.376], [10.7, 0.39, 18.115], [10.833, 7.566, 18.172], [5.252, 2.513, 13.078], [7.328, 4.132, 14.192], [7.409, 5.2, 15.896], [2.772, 7.285, 10.628], [5.113, 1.158, 9.492], [6.212, 0.694, 14.321], [7.288, 7.156, 15.371], [10.718, 6.164, 14.661], [5.69, 7.636, 18.073], [2.616, 1.282, 15.815], [6.349, 0.949, 16.33], [1.793, 1.287, 12.142]]}, "run_times": ["melt and quench of 2 cells with the learned potential PET-MAD, 64 runs (164 atoms): 1,963 to 5,732 s each on 4 vCPUs (AMD EPYC, Intel Xeon).", "r²SCAN relaxation, 127 runs (164 atoms): 104 to 916 s each on 16 vCPUs (AMD EPYC, Intel Xeon).", "HSE06 single point, 4 runs (164 atoms): 477 to 692 s each on 16 vCPUs (AMD EPYC, Intel Xeon)."]}